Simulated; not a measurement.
{"formula": "HfZrSi2O8", "space_group": "I-4m2", "property": "electric field gradients and quadrupole couplings", "method": {"name": "r²SCAN", "program": "dft", "known_error": "In our tests on 74 crystals, 83 quadrupole couplings of various elements lay typically 10% from the measured ones, and within 25% four times in five, though small ones can be far off."}, "notes": ["The gradients are for atoms at rest. Vzz is the tensor's principal value of largest size. A coupling is the size of eQVzz/h, for the isotope's tabulated quadrupole moment Q (Stone, IAEA, INDC(NDS)-0833, 2021). A site's number counts its element's sites in the structure's order.", "Spin–orbit coupling is left out, which can move the gradients at and beside Hf. In our tests it moved some heavy elements' by next to nothing, and Bi's in Bi₂Se₃ by over half.", "The remaining notes are on the crystal's structure and ground state.", "The gap in r²SCAN is typically 20 to 30% too narrow, by our tests."], "caution": "Some of these results are doubtful; see the notes after them.", "structure": {"cell": {"a": 6.603, "c": 5.98}, "sites": [["Hf", "2a", 0, 0, 0], ["Zr", "2c", 0, 0.5, 0.25], ["Si", "2b", 0, 0, 0.5], ["Si", "2d", 0, 0.5, 0.75], ["O", "8i", 0.1836, 0, 0.6804], ["O", "8i", 0.315, 0, 0.0712]], "relaxed_in": "r²SCAN", "starting_structure": "a calculated one from the Alexandria database"}, "values": {"sites": {"Hf": {"Vzz_1e21_V_per_m2": 12.2, "asymmetry": 0.0, "isotope": "177Hf", "quadrupole_coupling_size_MHz": 993, "highest_NQR_line_MHz": 213}, "Zr": {"Vzz_1e21_V_per_m2": 5.6, "asymmetry": 0.0, "isotope": "91Zr", "quadrupole_coupling_size_MHz": 23.8, "highest_NQR_line_MHz": 7.15}, "Si1": {"Vzz_1e21_V_per_m2": -2.3, "asymmetry": 0.0}, "Si2": {"Vzz_1e21_V_per_m2": -2.02, "asymmetry": 0.0}, "O1": {"Vzz_1e21_V_per_m2": 4.58, "asymmetry": 0.82, "Vzz_axis": "towards a neighbouring Si", "isotope": "17O", "quadrupole_coupling_size_MHz": 2.83, "highest_NQR_line_MHz": 0.772}, "O2": {"Vzz_1e21_V_per_m2": 4.73, "asymmetry": 0.83, "Vzz_axis": "towards a neighbouring Si", "isotope": "17O", "quadrupole_coupling_size_MHz": 2.93, "highest_NQR_line_MHz": 0.796}}}, "ground_state": {"method": "r²SCAN", "program": "dft", "energy_above_hull_meV_per_atom": 0, "magnetic_order": "none"}, "notes_on_the_results": {"notes": ["By Löwdin's projections, O1's p orbital along the axis of Vzz holds 1.63 electrons, and the two across it 1.74 each on average; O2's p orbital along the axis of Vzz holds 1.63 electrons, and the two across it 1.74 each on average. These counts move charge from anions to cations, so they compare only between sites with like neighbours, and to about 0.03 electron. In our tests an imbalance of under 0.2 electron followed the gradient poorly.", "Where the asymmetry is near 1, Vzz's sign and axis say little."]}, "run_times": {"this_property": ["r²SCAN single point with electric field gradients (12 atoms, 7×7×7 k-mesh): 11 s on 4 vCPUs (AMD EPYC).", "r²SCAN single point (12 atoms, 7×7×7 k-mesh): 16 s on 4 vCPUs (AMD EPYC).", "Together these used 1.8 vCPU-minutes."]}}